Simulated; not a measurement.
{"formula": "Fe4OF6", "space_group": "P-1", "property": "refractive index and optical absorption", "method": {"name": "r²SCAN+U by independent particles, moved to HSE06's gap, without excitons, local fields, phonons or spin–orbit coupling", "program": "dft", "known_error": "We have no test on magnets, and in our tests on 54 other crystals with direct gaps over 1.2 eV, it missed the refractive index measured below the gap by 3% on average."}, "notes": ["In a magnet one shift for all transitions is crude, and those within an ion's own shell, which colour many such crystals, are missing.", "The onsets share the error of HSE06's gap. In our tests on 44 magnetic insulators of 3d metals, HSE06 missed the measured gap, mostly an edge of absorption, by 0.7 eV on average, and was usually too wide.", "The remaining notes are on the crystal's structure and ground state.", "In our tests on five chlorides and bromides, the gap in r²SCAN with a U was up to 1.5 eV too narrow. We have tested no fluoride, whose gap may be several eV too narrow.", "r²SCAN+U can choose the wrong magnetic order, or give one to a crystal that really has none."], "caution": "The crystal's structure or ground state is in some doubt; see the notes after the results.", "values": {"refractive_index_at_long_wavelengths": 1.66, "electronic_permittivity": 2.75, "refractive_index_at_589_nm": 1.68, "refractive_index_at_589_nm_by_polarisation": {"at 40° from c": 1.67, "at 38° from a": 1.68, "at 52° from a": 1.69}, "birefringence_at_long_wavelengths": 0.017, "birefringence_at_589_nm": 0.018, "abbe_number": 41, "onset_of_direct_absorption_at_1_per_μm_eV": 4.18, "onset_above_band_gap_eV": 1.08, "onset_of_direct_absorption_at_10_per_μm_eV": 5.43, "direct_absorption_at_589_nm_per_μm": 0, "efficiency_of_an_ideal_solar_cell_0.5_μm_thick_by_direct_absorption_percent": 0.2}, "structure": {"cell": {"a": 5.096, "b": 7.056, "c": 7.065, "alpha": 91.41, "beta": 90.26, "gamma": 90.51}, "sites": [["Fe", "2i", 0.0309, 0.2468, 0.0285], ["Fe", "2i", 0.0576, 0.2464, 0.5099], ["Fe", "2i", 0.4414, 0.9888, 0.2551], ["Fe", "2i", 0.4683, 0.4755, 0.2567], ["O", "2i", 0.2543, 0.2462, 0.2526], ["F", "2i", 0.1262, 0.7838, 0.2272], ["F", "2i", 0.2443, 0.5589, 0.5224], ["F", "2i", 0.2482, 0.5289, 0.9599], ["F", "2i", 0.2499, 0.9523, 0.536], ["F", "2i", 0.2553, 0.9796, 0.9396], ["F", "2i", 0.3788, 0.2658, 0.6959]], "relaxed_in": "r²SCAN+U (U = 2.5 eV on Fe)", "starting_structure": "a calculated one from the Materials Project"}, "ground_state": {"method": "r²SCAN+U", "program": "dft", "energy_above_hull_meV_per_atom": 37, "magnetic_order": "antiferromagnetic"}, "notes_on_the_results": {"notes": ["Every transition is moved up by 0.70 eV, which makes the least direct gap 3.13 eV, as in HSE06. The band gap in HSE06 is 3.10 eV, and without phonons nothing is absorbed between the two.", "The transition across r²SCAN+U's least direct gap, at Γ, is forbidden or nearly so: its Kane energy 2|p|²/m is under 0.01 eV. No transition at that point up to 3.0 eV higher has a mean Kane energy of 1 eV.", "Direct absorption that is under 1 per μm, but can still matter in a thick piece, begins at the least direct gap of 3.13 eV.", "Some polarisation reaches 1 per μm at 4.05 eV, and at 4.23 eV all of them do, a spread of 0.17 eV. The first polarisation lies at 51° from a and the last at 36° from a, 73° apart. In between, the strongest absorption falls back to 1.3 per μm, at 4.16 eV.", "Up to 10 eV, the mean ε₂, smoothed by 0.1 eV, has peaks of 1.1 at 6.0 eV and 2.3 at 9.1 eV.", "Sunlight (AM1.5G) offers 1.3 mA/cm² above the band gap of 3.10 eV, of which a film 500 nm thick on a mirror, with no reflection at its front, absorbs 0.1. With only the radiative loss of a perfect absorber with that gap, a film's efficiency would be 0.2%.", "The remaining notes are on the crystal's structure and ground state.", "The crystal's relaxation began in space group P1 with 22 atoms in the primitive cell, and ended within 0.03 Å of the higher symmetry of space group P-1.", "The lowest calculated mixture of competing phases rests on the fitted energy of Fe, with which that metal's compounds are usually off by 0.1 eV for each of its atoms, and seldom by over 0.3. Alloys and other metal-rich compounds of Fe are left out in r²SCAN+U, and one of them might lower the mixture."]}, "run_times": {"this_property": ["HSE06 single point with band energies (22 atoms, 36 k-points, bands at 7 k-points, spin-polarised): 98 s on 16 vCPUs (AMD EPYC).", "r²SCAN+U single point with independent-particle optics (22 atoms, 160 k-points, 80-point k-mesh for the optics, 211 bands, k·p interpolation between the k-points, spin-polarised): 98 s on 16 vCPUs (AMD EPYC).", "r²SCAN+U single point with independent-particle optics (22 atoms, 160 k-points, 1 k-point for the optics, 70 empty bands, spin-polarised): 3.1 min on 16 vCPUs (AMD EPYC).", "Together these used 1.7 vCPU-hours."]}}